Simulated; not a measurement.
{"film": "amorphous Nb₂O₅", "guest": "Cu", "method": "Plane-wave PAW DFT in our DFT code, at Γ, in fixed periodic cells with one added atom of the guest. Many starts were proposed by a learned potential, and r²SCAN found every structure here, with a cutoff of 330 eV, coarse grids and a held total spin. Energies are single points at those structures, with a free spin and the program's search for lower electronic states, in r²SCAN, r²SCAN+rVV10 and PBEsol at 570 eV, and in HSE06 and DD-PBE0 at 510 eV. (The cutoffs are smooth, and the program's warnings quote their upper ends, 10% higher.) Another method may prefer another site, spin or path than r²SCAN's. DD-PBE0 is PBE0 with 1/ε∞ of exact exchange, here 0.21. A full shell with a wide gap was tested for a magnetic state only in r²SCAN. There is no spin–orbit coupling, and no thermal or zero-point term. A cell's highest filled and lowest empty Kohn–Sham levels are given where they lie at the guest, shifted for its images, which can put them outside the gap.", "cells": "The film is modelled by 6 periodic cells, with no surface, which were chosen from 8 for a low energy and a wide gap. First the learned potential PET-MAD-S 1.6 quenched them from the melt at a median rate of about 60 K/ps, with springs to keep hot anions from pairing. r²SCAN, in an earlier build of our DFT code, then aged each by keeping whichever of over 100 local disturbances lowered it, and r²SCAN+rVV10 relaxed it to zero stress. This record uses 2 of them.", "check_against_measurements": "We found no measured energy of solution or charge level to check these against. Ten ions' bonds in silica, two silicate glasses and As₂Se₃ were a mean of 3.7% from those in X-ray absorption, and mostly too long, which missed our mark of 3%. The measured ions have compensating charges nearby, which these lack, and six are in a glass of another composition.", "known_errors": "Cells scatter by a median 0.14 eV, and in 10 trials another seed's first search moved the stablest energy by a mean of 0.15 eV (each about 6% of a typical one), and at worst by 0.65 eV. In cells four times as large, 9 energies at charge +1 moved by a mean of 0.02 eV (about 1%), 16 at +2 by 0.10 eV (2%), and 10 at higher charges by 0.25 eV (5%), and at worst by 0.53 eV. About a tenth of charged sites have a potential that is centred away from the guest, and can be further off. VASP's r²SCAN, at the same structures, differed from 21 energies of solution by a mean of 0.04 eV (1.5%). A search twice as hard found a site over 0.1 eV lower for 16 of 81 charges, and ended that much higher for 3. Real films have rarer and deeper sites, and other defects, than a few small cells do, and their density may differ.", "film_alone": {"atoms_in_a_cell": {"Nb": 30, "O": 75}, "density_g_per_cm3": 4.68, "r²SCAN_permittivity_at_Γ_as_a_median_of_three_cells": {"static": 28.26, "optical": 4.8}, "gap_at_Γ_eV": {"r²SCAN": 3.12, "r²SCAN+rVV10": 3.12, "PBEsol": 2.72, "HSE06": 4.12, "DD-PBE0": 4.53}}, "definitions": "An energy of solution is that of moving one atom from its own crystal (fcc Cu, relaxed in each semilocal method on a dense mesh), or from the vacuum, to the lowest site found in a cell. Any electrons go to or from the middle of that method's gap. A real contact sets another Fermi level, and each eV higher adds the charge × 1 eV, so a negative energy needn't mean that the metal dissolves. A charge is the whole cell's, and needn't be the guest's oxidation state. Its images are corrected by Kumagai and Oba's scheme. Charges from −1 to +2 were tried. A learned potential relaxed over 100 starts in a cell, in its voids and its bonds, and at each charge r²SCAN relaxed the lowest few and some others. In cell 1 r²SCAN also started from low sites found there for Ru, Au and Fe. In cell 2 r²SCAN also started from low sites found there for W, Ir and Mo. The guest replaces no atom, so a slow reaction with the film could end lower. A charge has values only if r²SCAN leaves no loose electron, hole or spin in the film in at least half of the cells, though the film's own bonds may take up or give a pair of electrons. A level under 0 or over the gap lies in a band. Two of the film's atoms count as bonded up to 0.33 Å over their covalent radii's sum, unless both are Si, Ge, B or P and they share two or more N, O or C neighbours. A bond is listed as broken or made only if their distance also changes by over 0.5 Å, and a metal's contacts with metals, Si or Ge aren't listed.", "stablest_charge_at_mid-gap": {"r²SCAN": "+2", "r²SCAN+rVV10": "+2", "PBEsol": "+1", "HSE06": "+2", "DD-PBE0": "+2"}, "its_mean_energy_of_solution_eV": {"from_its_crystal": {"r²SCAN": -1.03, "r²SCAN+rVV10": -1.09, "PBEsol": -0.3}, "from_the_free_atom": {"r²SCAN": -4.93, "r²SCAN+rVV10": -5.22, "PBEsol": -4.37, "HSE06": -4.66, "DD-PBE0": -4.55}}, "references'_moments_μB": {"the_free_atom": 1.0}, "mean_charge_levels_over_the_valence_edge_eV": {"r²SCAN": {"+2/+1": 1.98}, "r²SCAN+rVV10": {"+2/+1": 1.98}, "PBEsol": {"+2/+1": 1.32}, "HSE06": {"+2/+1": 2.77}, "DD-PBE0": {"+2/+1": 2.89}}, "methods_agree_on": {"the_stablest_charge": false, "the_sign_from_its_crystal": true, "the_sign_from_the_free_atom": true}, "by_charge": {"+1": {"mean_from_its_crystal_eV": {"r²SCAN": -0.61, "r²SCAN+rVV10": -0.67, "PBEsol": -0.3}, "mean_from_the_free_atom_eV": {"r²SCAN": -4.51, "r²SCAN+rVV10": -4.8, "PBEsol": -4.37, "HSE06": -3.95, "DD-PBE0": -3.93}, "r²SCAN_lowest_sites": {"cell 1": {"from_its_crystal_eV": -0.34, "charge_correction_in_that_eV": 0.04, "film's_bonds_changed": "none", "neighbours_Å": "O 1.81, O 1.84, O 2.42", "guest's_Bader_charge_e": 0.82, "cell's_moment_μB": 0, "highest_filled_level": {"over_the_film's_valence_edge_eV": 1.55, "share_on_the_guest": 0.76}, "atoms_within_3.6_Å_of_the_guest_xyz": "O 0.66 0.73 -1.52; O -0.63 -0.44 1.67; O -1.16 1.99 0.75; O 2.59 0.66 0.88; O -2.96 -0.15 0.36; Nb -1.13 1.22 2.65; Nb 2.57 1.40 -1.09; O -1.49 -2.76 0.53; Nb -2.24 -1.60 1.73; O 1.36 -1.62 -2.51; O 1.74 -2.39 1.47; O 1.83 2.81 0.22; O -1.69 2.06 -2.07; O 0.87 1.67 2.89; Nb -0.06 1.74 -3.02; Nb 3.24 -1.25 0.82"}, "cell 2": {"from_its_crystal_eV": -0.88, "charge_correction_in_that_eV": 0.01, "film's_bonds_changed": {"broken": {"Nb–O": 15}, "made": {"Nb–O": 14}}, "neighbours_Å": "O 1.95, O 2.01, O 2.10, O 2.15, O 2.42", "guest's_Bader_charge_e": 0.97, "cell's_moment_μB": 0, "highest_filled_level": {"over_the_film's_valence_edge_eV": 2.14, "share_on_the_guest": 0.69}, "atoms_within_3.6_Å_of_the_guest_xyz": "O 0.31 1.90 -0.29; O 1.82 -0.82 -0.25; O -0.10 -2.01 0.60; O -1.26 -0.03 -1.75; O -1.93 0.84 1.20; Nb -1.18 2.53 0.37; O 1.37 -0.19 -2.64; O 0.17 -2.35 -1.95; Nb -0.50 -0.98 -2.99; Nb 1.42 -2.91 -0.42; O 2.08 1.89 1.94; O 1.39 -0.50 3.19; Nb 3.16 -0.46 -1.47"}}}, "+2": {"mean_from_its_crystal_eV": {"r²SCAN": -1.03, "r²SCAN+rVV10": -1.09, "PBEsol": -0.26}, "mean_from_the_free_atom_eV": {"r²SCAN": -4.93, "r²SCAN+rVV10": -5.22, "PBEsol": -4.33, "HSE06": -4.66, "DD-PBE0": -4.55}, "r²SCAN_lowest_sites": {"cell 1": {"from_its_crystal_eV": -0.67, "charge_correction_in_that_eV": 0.22, "film's_bonds_changed": {"broken": {"Nb–O": 1}}, "neighbours_Å": "O 1.95, O 1.96, O 2.02, O 2.06", "guest's_Bader_charge_e": 1.26, "cell's_moment_μB": 1.0, "guest's_Hirshfeld_moment_μB": 0.67, "highest_filled_level": {"over_the_film's_valence_edge_eV": -0.05, "share_on_the_guest": 0.25}, "lowest_empty_level": {"over_the_film's_valence_edge_eV": 1.75, "share_on_the_guest": 0.61}, "atoms_within_3.6_Å_of_the_guest_xyz": "O 0.97 -0.84 -1.47; O 0.57 1.69 -0.82; O -0.53 0.65 1.83; O -1.26 -1.46 0.72; O 1.87 -1.38 1.93; Nb -2.18 -0.54 2.20; O -2.95 0.92 0.71; O 2.52 1.74 1.35; O -0.93 -2.77 -1.69; O 3.08 -1.61 -0.02; Nb -0.14 2.53 -2.42; O 0.59 -3.44 0.54; O -1.14 3.12 1.20; Nb 3.31 -0.12 1.37"}, "cell 2": {"from_its_crystal_eV": -1.38, "charge_correction_in_that_eV": 0.13, "film's_bonds_changed": {"broken": {"Nb–O": 15}, "made": {"Nb–O": 15}}, "neighbours_Å": "O 1.94, O 1.95, O 1.95, O 2.09, O 2.34", "guest's_Bader_charge_e": 1.3, "cell's_moment_μB": 1.0, "guest's_Hirshfeld_moment_μB": 0.67, "highest_filled_level": {"over_the_film's_valence_edge_eV": 0.14, "share_on_the_guest": 0.62}, "lowest_empty_level": {"over_the_film's_valence_edge_eV": 1.9, "share_on_the_guest": 0.58}, "atoms_within_3.6_Å_of_the_guest_xyz": "O 1.77 -0.67 -0.46; O -0.10 -1.90 0.39; O 0.32 1.87 -0.45; O -1.70 0.79 0.92; O -1.25 0.06 -1.98; Nb -1.15 2.64 0.16; O 0.19 -2.26 -2.16; O 1.39 -0.10 -2.86; Nb 1.42 -2.82 -0.67; O 1.38 -0.38 2.93; Nb -0.48 -0.88 -3.22; O 2.10 2.01 1.71; Nb -1.02 -3.02 1.60; O -2.50 -1.92 1.71; Nb 3.16 -0.32 -1.68"}}}}, "charges_with_no_value": {"−1": "In r²SCAN an electron lies in the film, away from the guest, in most or all of the cells.", "0": "In r²SCAN an electron lies in the film, away from the guest, in most or all of the cells."}, "doubts": ["Some of these results are doubtful; see the notes after them."], "notes_on_the_results": {"doubts": ["At charge +1 in cell 2, the film ends 0.55 eV lower in r²SCAN once the guest is taken out again, and that gain isn't counted.", "At charge +2 in cell 2, the film ends 0.55 eV lower in r²SCAN once the guest is taken out again, and that gain isn't counted."]}, "run_times": ["the guest's starting places, by geometry alone, 2 runs: 7 s each on 4 vCPUs (AMD EPYC).", "relaxations with a learned potential, and not DFT, 16 runs (106 atoms): 6 to 23 s each on one shared H100.", "relaxations at each charge, in r²SCAN at the searches' cutoff, in our DFT code, 2 runs (106 atoms): 72 to 85 s each on one H200.", "relaxations at each charge, in r²SCAN at the searches' cutoff, in our DFT code, 6 runs (106 atoms): 69 to 1,364 s each on 4 vCPUs (AMD EPYC, AMD EPYC 9755).", "single points in r²SCAN, then r²SCAN+rVV10, then PBEsol, with the search for lower states, in our DFT code, 6 runs (105 to 106 atoms): 90 to 413 s each on 8 vCPUs (AMD EPYC, AMD EPYC 9755, Intel Xeon).", "single points in HSE06, then DD-PBE0, with the search for lower states, in our DFT code, 4 runs (105 to 106 atoms): 14 to 39 s each on one H200.", "relaxations of the film with the guest taken out, in r²SCAN at the searches' cutoff, in our DFT code, 5 runs (105 atoms): 71 to 330 s each on 4 vCPUs (AMD EPYC, AMD EPYC 9755).", "single points in r²SCAN, with the search for lower states, in our DFT code, 4 runs (105 atoms): 86 to 197 s each on 8 vCPUs (AMD EPYC 9755).", "single points in HSE06, then DD-PBE0, with the search for lower states, in our DFT code, 2 runs (106 atoms): 24 to 43 s each on one H100.", "the free atom in r²SCAN, in our DFT code (1 atoms): 21 s on 8 vCPUs (AMD EPYC).", "the free atom in r²SCAN+rVV10, in our DFT code (1 atoms): 31 s on 8 vCPUs (AMD EPYC).", "the free atom in PBEsol, in our DFT code (1 atoms): 10 s on 8 vCPUs (AMD EPYC).", "the free atom in HSE06, in our DFT code (1 atoms): 35 s on 8 vCPUs (AMD EPYC).", "the free atom in DD-PBE0, in our DFT code (1 atoms): 67 s on 8 vCPUs (AMD EPYC).", "the guest's own crystal, relaxed in r²SCAN, in our DFT code (1 atoms): 8 s on 8 vCPUs (AMD EPYC).", "the guest's own crystal, relaxed in r²SCAN+rVV10, in our DFT code (1 atoms): 10 s on 8 vCPUs (AMD EPYC).", "the guest's own crystal, relaxed in PBEsol, in our DFT code (1 atoms): 7 s on 8 vCPUs (AMD EPYC)."]}